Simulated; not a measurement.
{"formula": "Tl3SbO7", "space_group": "Cmcm", "property": "optical response and colour of a metal", "method": {"name": "r²SCAN", "program": "dft", "known_error": "In our tests on 21 metals, its reflectance near 633 nm missed the measured one by 4 percentage points in the median, but by 19 to 28 in copper, TiN and AuAl₂, and in an earlier test by 38 in VN."}, "notes": ["The spectrum is that of independent particles, without local fields or spin–orbit coupling. The free electrons' damping isn't calculated, but taken as 0.1 eV. The transitions between bands are smeared by 0.1 eV, and their lifetimes, which would smooth peaks and dips, are left out.", "A reflectance is a flat surface's at normal incidence, and the colour is that of its mirror reflection in daylight. They and ε are means over polarisations. The film is free-standing and has that mean ε, and the sunlight is AM1.5G. The sphere is far smaller than the wavelength, and a value for a range is a mean over photon energy."], "caution": "Some of these results are doubtful; see the notes after them.", "structure": {"cell": {"a": 7.396, "b": 10.563, "c": 7.477}, "sites": [["Tl", "4a", 0, 0, 0], ["Tl", "8g", 0.2393, 0.2635, 0.25], ["Sb", "4b", 0, 0.5, 0], ["O", "4c", 0, 0.1398, 0.25], ["O", "4c", 0, 0.4477, 0.25], ["O", "4c", 0, 0.874, 0.25], ["O", "16h", 0.1965, 0.3737, 0.523]], "relaxed_in": "r²SCAN", "starting_structure": "a calculated one from the Alexandria database"}, "values": {"unscreened_plasma_energy_of_free_electrons_eV": null, "polarisation_of_plasmon_and_onset": "none, as they are those of the mean ε", "lowest_plasmon_eV": null, "interband_onset_eV": null, "reflectance_percent": {"450 nm": 19, "550 nm": 20, "633 nm": 20, "650 nm": 20}, "permittivity_at_633_nm": {"ε1": 6.3, "ε2": 2.3}, "interband_ε2": {"0.5 eV": 0.64, "0.75 eV": 0.43, "1 eV": 0.59, "1.25 eV": 1.2, "1.5 eV": 1.8, "2 eV": 2.3, "3 eV": 2.6, "5 eV": 3.2}, "colour_CIELAB": {"L*": 52, "a*": -1, "b*": 1, "C*": 2}, "sunlight_absorbed_by_an_opaque_piece_percent": 80, "daylight_through_a_10_nm_film_percent": 73, "width_of_hyperbolic_range_eV": 0.0, "absorption_of_a_small_sphere_in_water_um2_per_um3": {"400 to 700 nm": 7.3, "700 to 1350 nm": 2.0}, "mean_interband_ε2_from_800_to_2500_nm": 0.89}, "ground_state": {"method": "r²SCAN", "program": "dft", "energy_above_hull_meV_per_atom": 5, "magnetic_order": "none"}, "notes_on_the_results": {"notes": ["In this method it is a semimetal, whose few free carriers depend on how the Fermi level is smeared. Their plasma energy comes out about 0.7 eV (0.8 along a, 0.7 along b and 0.8 along c), which is too rough to count as a value, and the plasmon gets none either.", "Up to 8 eV, the mean ε₂ of the transitions between bands has local peaks of 3.8 at 4.4 eV and 5.1 at 6.0 eV. It is already over 1 at 0.3 eV, the lowest energy that is looked at, so no onset is given. But it falls under 1 higher up. Counting only energies below 5 eV, it stays there longest from 0.41 eV, and that stretch ends at 1.19 eV.", "At 633 nm, depending on the polarisation, it reflects 19% along a, 20% along b and 22% along c, a contrast of 2 points by the unrounded values.", "The absorption of a small sphere of it in water has no strong, clear peak between 0.5 and 5 eV, but rises to 23 μm² per μm³ by 5 eV. The sphere's plasmon needs ε₁ near −3.5 and a small ε₂.", "The remaining notes are on the crystal's structure and ground state.", "The ground state's bands, in r²SCAN, touch or overlap only slightly, and that functional can close a real gap."]}, "run_times": {"this_property": ["r²SCAN single point with independent-particle optics (22 atoms, 192 k-points, 96-point k-mesh for the optics, 189 bands, k·p interpolation between the k-points): 73 s on 16 vCPUs (Intel Xeon)."]}}